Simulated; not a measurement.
{"formula": "NiHfSnS3", "space_group": "Cmcm", "property": "relaxed structure and formation energy", "method": {"name": "r²SCAN+rVV10", "program": "dft", "known_error": "On layered crystals in our tests, it missed measured formation enthalpies by 0.08 eV per atom and volumes by 1.9% on average. Its competing phases and elements may have used any of our builds. Put on one zero, their energies agreed within 0.13 meV per atom in nine of ten, but about one magnetic run in fifty ended in another state."}, "notes": ["The values with spin–orbit coupling rest on a further run, with no atom moved. All the others leave it out.", "The hull is built from a list of measured and predicted phases of these elements, in the same method. Most of those were relaxed by a learned potential and then loosely by DFT, which in a few left the potential's cell as it was.", "In our tests the cohesive energies of 22 transition metals missed by 0.4 eV per atom on average, and a compound carries its elements' errors in proportion.", "A label such as S1 counts that element's sites, in the structure's order.", "Our list of phases has no other structure of this formula, so none was compared."], "caution": "Some of these results are doubtful; see the notes after them.", "values": {"formation_energy_eV_per_atom": -1.034, "energy_above_hull_meV_per_atom": 101, "cohesive_energy_eV_per_atom": 5.08, "band_gap_eV": 0.16, "gap_is_direct": true, "least_direct_gap_eV": 0.16, "density_g_per_cm3": 6.43, "volume_Å3_per_atom": 19.44, "magnetic_order": "none", "formation_energy_with_spin_orbit_eV_per_atom": -1.029, "band_gap_with_spin_orbit_eV": 0.16, "least_direct_gap_with_spin_orbit_eV": 0.16, "dimensions_of_bonding": 2, "is_polar": false, "nearest_neighbours_Å": {"Ni–S": 2.25, "Hf–S": 2.51, "Ni–Sn": 2.68}, "neighbours": {"Ni": "4 S (2 at 2.25 and 2 at 2.39 Å), 2 Sn at 2.68 Å and 4 Hf at 3.15 Å [NiS₄ tetrahedron, angles 98 to 134°]", "Hf": "6 S (2 at 2.51 and 4 at 2.56 Å), 4 Ni at 3.15 Å and 2 Hf at 3.60 Å [HfS₆ octahedron, angles 87 to 93°]", "Sn": "2 Ni at 2.68 Å (84° apart) and 4 S at 2.96 Å [SnS₄, all to one side, with angles of 75, 89 and 136°; 2 more S at 3.42 Å]", "S1": "2 Ni at 2.39 Å and 2 Hf at 2.51 Å", "S2": "1 Ni at 2.25 Å, 2 Hf at 2.56 Å and 2 Sn at 2.96 Å"}, "shortest_distances_of_other_pairs_Å": {"Ni–Ni": 3.6, "Sn–Sn": 3.6, "Hf–Sn": 3.77}, "lowest_mixture_of_other_formulas": [{"formula": "HfS2", "space_group": "P-3m1", "share_of_atoms": 0.5, "formation_energy_eV_per_atom": -1.806, "structure_is_from": "the Materials Project"}, {"formula": "NiSnS", "space_group": "P2_13", "share_of_atoms": 0.5, "formation_energy_eV_per_atom": -0.462, "structure_is_by_analogy": true}], "energy_above_that_mixture_meV_per_atom": 101}, "structure": {"cell": {"a": 3.604, "b": 13.356, "c": 9.694}, "sites": [["Ni", "4c", 0, 0.4327, 0.25], ["Hf", "4a", 0, 0, 0], ["Sn", "4c", 0, 0.784, 0.25], ["S", "4c", 0, 0.0501, 0.25], ["S", "8f", 0, 0.3668, 0.0359]], "relaxed_in": "r²SCAN+rVV10", "before_relaxation": {"source": "a calculated one from the Alexandria database", "space_group": "Cmcm", "cell": {"a": 3.625, "b": 13.941, "c": 9.696}, "sites": [["Ni", "4c", 0, 0.4407, 0.25], ["Hf", "4a", 0, 0, 0], ["Sn", "4c", 0, 0.795, 0.25], ["S", "4c", 0, 0.0516, 0.25], ["S", "8f", 0, 0.371, 0.0367]]}}, "notes_on_the_results": {"notes": ["DFT reaches this structure both by itself and after a learned potential has taken the relaxation's first steps. No distortion of lower symmetry was looked for, except any that an order of spins or orbitals brings, so the crystal may be unstable against one.", "With a gap as narrow as this crystal's, r²SCAN+rVV10 can put the wrong valley lowest, as it does in Ge.", "Through its 4 S, Ni shares edges with 4 Hf and 2 Sn, and corners with 2 Ni (Ni–S–Ni 98°). Through its 6 S, Hf shares edges with 4 Ni, 2 Hf and 2 Sn, and corners with 2 Hf (Hf–S–Hf 149°) and 4 Sn. Through its 4 S, Sn shares edges with 2 Ni, 2 Hf and 2 Sn, and corners with 4 Hf.", "The strongest bonds, judged by their lengths, form layers, and the shortest contact between those is Sn–S at 3.42 Å.", "The formation energy is relative to ferromagnetic fcc Ni, hcp Hf, grey Sn and orthorhombic S₈.", "No lower state came from starting with parallel spins.", "The band gap is direct, at Γ.", "Spin–orbit coupling changes the gap by at most a third, and on average narrows the direct gaps by under a third of the least one, so the bands are taken not to be inverted by it.", "In r²SCAN+rVV10, a gap as narrow as this crystal's is often half the real one, or less."]}, "run_times": {"relaxation_and_ground_state": ["The learned potential PET-OMat, first guess at the structure, which DFT may not use (12 atoms): 11 s on 4 vCPUs (AMD EPYC).", "r²SCAN+rVV10 single point, 8 runs (12 atoms): from 10 s (81 k-points, light settings) to 24 s (192 k-points) on 4 vCPUs (AMD EPYC), summing to 2.2 min.", "r²SCAN+rVV10 relaxation, 2 runs (12 atoms): 8 s (160 k-points, 2 steps) and 14 s (96 k-points, 8 steps) on 16 vCPUs (AMD EPYC).", "r²SCAN+rVV10 relaxation, 2 runs (12 atoms, 40 k-points): 15 s (4 steps) and 23 s (6 steps) on 4 vCPUs (AMD EPYC).", "r²SCAN+rVV10 single point with band energies (12 atoms, 120 k-points, bands at 122 k-points): 10 s on 16 vCPUs (AMD EPYC).", "r²SCAN+rVV10 single point with band energies (12 atoms, 120 k-points, bands at 17 k-points): 14 s on 4 vCPUs (AMD EPYC).", "r²SCAN+rVV10+SOC single point with band energies, 2 runs (12 atoms, 81 k-points): 12 s (bands at 9 k-points) and 15 s (with a search for the band edges over many further k-points) on 16 vCPUs (AMD EPYC).", "Together these used 29 vCPU-minutes."]}}